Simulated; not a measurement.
{"fragment": "CH3NH", "formula": "CH4N", "face": "NiSi(111)", "about": "Part of a network of reactions for the thermal atomic layer deposition of NiSi on itself. The slab was cut from the crystal at rev-vdW-DF2's lattice (a = 5.156, b = 3.364, c = 5.600 Å), and is 8.2 Å thick, with its lowest 57% of atoms held and Ni and Si outermost. In rev-vdW-DF2 it had the lowest surface energy, by only 1 to 3%, of 39 endings of 9 low-index faces that aren't polar, each in its smallest cell, at chemical potentials midway between those of the film's equilibria with its two neighbouring solids. In rev-vdW-DF2's tests of this slab with Cl, CO and an adatom, a finer k-mesh than the energies' moved an energy of adsorption by up to 0.01 eV (0.8%), a wider cell (where the site was the same) by 0.009 eV (0.7%), and more held layers by 0.03 eV (2.3%), where the percentages are of those energies' mean size.", "method": "Plane-wave PAW DFT. rev-vdW-DF2 made the structures and vibrations, from starts that learned potentials proposed, and r²SCAN+rVV10, optB88-vdW and RPBE are single points on those structures. optB88-vdW is close kin to rev-vdW-DF2, so their agreement shows little, and RPBE has no dispersion, so it binds large fragments too weakly. A star marks what is adsorbed. Each fragment is alone in its cell on a clean face, where a film that grows is crowded and rough. Energies are electronic, with no zero-point energy unless they say so. The slab is Ni42Si48, with its lowest 51 atoms held, in a cell of 1.16 nm² by 25 Å, with a dipole correction. Its k-mesh is 2×2 shifted for structures and 3×3 shifted for energies, which are extrapolated from a Gaussian smearing of 0.2 eV. Each energy had a search for lower electronic states. rev-vdW-DF2's also tested for a magnet, and the other methods have spin only where it found one. Free molecules and solids were relaxed in rev-vdW-DF2 too, in cells and meshes of their own, and each method has one cutoff for them and the slab. Atoms count as bonded within 1.22 times the sum of their covalent radii plus 0.1 Å, and hollows of different stacking aren't told apart. Wavenumbers are with the slab held still, so by the reduced mass the stretch of a bond to one of its atoms is too low, by up to about half where that atom is much the lighter.", "search": "The learned potential PET-MAD relaxed 40 starts, which were made by docking it at random sites. It then tried 16 changes to the lowest. Another learned potential relaxed 96 more starts. DFT relaxed 5 of the proposed structures.", "known_errors": ["Against 9 binding energies of H, O and small molecules on Ru, Rh and Ir, derived from measurements, the mean absolute error was 0.33 eV (29% of the mean size) in rev-vdW-DF2, 0.49 (43%) in r²SCAN+rVV10, 0.33 (29%) in optB88-vdW and 0.29 (25%) in RPBE. In rev-vdW-DF2, all of them were too strong. RPBE's error is mostly that of NH₃ and two alkanes, which it binds too weakly or not at all. In rev-vdW-DF2, 7 differences between them of over 0.2 eV (0.61 on average) were 25% off, and 100% had the right sign. So rev-vdW-DF2 missed our pass mark (0.2 eV and 25%, with differences under 50% off and 85% right in sign). Trends between faces are barely tested. No measured case had a halogen, a precursor or a large ligand, or was on Mo or a compound.", "A random 75 early fragments were searched again, about three times as hard and from another seed. In rev-vdW-DF2 that found a state over 0.1 eV lower (3% of a mean formation energy) in 6 of them, by at most 0.8 eV. The larger ones among them had had about 50 to 65 starts on PET-MAD, where later ones have 112."], "formation_energy_eV": {"reaction": "CH4(g) + NH3(g) → CH3NH* + 1.5 H2(g)", "rev-vdW-DF2": -0.19, "r²SCAN+rVV10": -0.23, "optB88-vdW": -0.26, "RPBE": 0.43, "range": "0.69 eV, 249% of their mean size (0.07 eV without RPBE)", "signs": "differ, but only by RPBE's"}, "in_rev-vdW-DF2": {"bonded": "N to 1 Si", "bonds_to_the_slab_Å": {"N5–Si(s)": [1.72]}, "own_bonds_Å": {"C1–H2": 1.1, "C1–H3": 1.1, "C1–H4": 1.1, "C1–N5": 1.46, "N5–H6": 1.02}, "bader_charge_e": -0.69, "bader_charges_e": {"C1": 0.36, "H2": 0.01, "H3": 0.01, "H4": 0.02, "N5": -1.45, "H6": 0.37}, "work_function_eV": {"clean": 4.92, "with_it": 4.46}, "largest_move_of_a_slab_atom_Å": 0.11, "poses_and_their_eV_above_it_on_the_structures_mesh": [["N to 1 Si", 0.0], ["N to 2 Si", 0.04], ["N to 1 Si", 0.05]], "structure_Å": "C1 0.00 0.00 2.81; H2 0.23 -0.73 3.60; H3 -0.58 0.83 3.25; H4 0.95 0.41 2.43; N5 -0.72 -0.63 1.71; H6 -1.55 -1.16 2.00; Si(s) -0.38 -0.49 0.03"}, "run_times": ["a search for a fragment's poses with the learned potential PET-MAD (96 atoms): 251 s on 16 vCPUs (AMD EPYC).", "relaxations with a learned potential, and not DFT (96 atoms): 17 s on one shared H100.", "rev-vdW-DF2 relaxation of a slab, 6 runs (90 to 96 atoms): 40 to 385 s each on 16 vCPUs (AMD EPYC).", "rev-vdW-DF2 single point on a slab, with a search for lower electronic states, 4 runs (90 to 96 atoms): 27 to 473 s each on 16 vCPUs (AMD EPYC).", "r²SCAN+rVV10 single point on a slab, with a search for lower electronic states, 2 runs (90 to 96 atoms): 126 to 235 s each on 16 vCPUs (AMD EPYC).", "optB88-vdW single point on a slab, with a search for lower electronic states, 2 runs (90 to 96 atoms): 44 to 86 s each on 16 vCPUs (AMD EPYC).", "RPBE single point on a slab, with a search for lower electronic states, 2 runs (90 to 96 atoms): 29 to 64 s each on 16 vCPUs (AMD EPYC).", "rev-vdW-DF2 force constants of an adsorbate by finite differences in the DFT code (96 atoms): 725 s on 16 vCPUs (AMD EPYC)."]}